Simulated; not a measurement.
{"formula": "BiCdS2Cl", "space_group": "Pnma", "property": "dielectric response", "method": {"name": "r²SCAN perturbation theory, at 0 K", "program": "dft", "known_error": "In our tests of r²SCAN on salts of Pb or Bi, without spin–orbit coupling, the static permittivity was typically 17% from the measured one and up to 68% (12 crystals), and no electronic permittivity under 10 was compared with a measurement."}, "notes": ["The indices and the reflectance, at normal incidence, hold well below the gap and above the vibrations, and the polarisability is by Clausius and Mossotti's relation. A single permittivity is a mean over directions, and the single index and the reflectance follow from the mean electronic permittivity. The principal indices are listed lowest first, and the birefringence is their spread.", "Tensors have x along a and y in the plane of a and b, and a Born tensor is that of the atom at its site's listed position, with a row for each direction of the field. An element's sites are numbered in the structure's order.", "The listed frequencies are harmonic, at Γ and transverse, with each degenerate set given once. Stability away from Γ wasn't calculated.", "The remaining notes are on the crystal's structure and ground state.", "Without spin–orbit coupling, the gap in r²SCAN of a compound of Pb, Bi or Po can be far wider than the real one, as it is in PbTe and Bi₂Te₃.", "With spin–orbit coupling a gap in r²SCAN is usually too narrow, so it needn't be nearer the real one than the gap without."], "caution": "Some of these results are doubtful; see the notes after them.", "values": {"static_permittivity": 27.2, "electronic_permittivity": 7.13, "ionic_permittivity": 20.0, "refractive_index": 2.67, "principal_refractive_indices": [2.526, 2.552, 2.915], "birefringence": 0.389, "reflectance_below_the_gap": 0.207, "electronic_polarisability_Å3_per_formula_unit": 19.4, "static_permittivity_tensor": [[16.5, 0, 0], [0, 47.1, 0], [0, 0, 18.0]], "electronic_permittivity_tensor": [[6.38, 0, 0], [0, 8.5, 0], [0, 0, 6.51]], "born_charges_e": [{"site": "Bi", "mean": 4.16, "tensor": [[3.38, 0, 0.31], [0, 6.0, 0], [0.38, 0, 3.11]]}, {"site": "Cd", "mean": 2.86, "tensor": [[2.58, 0, 0.31], [0, 2.79, 0], [0.83, 0, 3.22]]}, {"site": "S1", "mean": -2.54, "tensor": [[-1.92, 0, 0.81], [0, -3.56, 0], [0.81, 0, -2.16]]}, {"site": "S2", "mean": -2.69, "tensor": [[-2.18, 0, -0.04], [0, -3.42, 0], [0.42, 0, -2.47]]}, {"site": "Cl", "mean": -1.8, "tensor": [[-1.87, 0, -0.76], [0, -1.81, 0], [-0.32, 0, -1.71]]}], "infrared_active_frequencies_cm-1": [42, 49, 52, 65, 83, 90, 90, 93, 109, 131, 140, 153, 154, 178, 216, 229, 252, 259, 279, 287, 303, 315], "permittivity_that_each_adds": [0.02, 1.12, 0.0, 0.49, 0.74, 0.52, 0.17, 0.99, 11.4, 0.99, 0.28, 1.16, 0.86, 0.54, 0.06, 0.09, 0.16, 0.22, 0.22, 0.0, 0.02, 0.0], "other_optical_frequencies_cm-1": [30, 32, 33, 42, 46, 49, 50, 52, 56, 67, 71, 96, 103, 107, 109, 121, 146, 150, 150, 151, 181, 182, 185, 190, 191, 192, 219, 219, 222, 266, 272, 281, 288, 300, 305], "highest_polar_longitudinal_frequency_cm-1": 315}, "structure": {"cell": {"a": 9.566, "b": 3.991, "c": 12.67}, "sites": [["Bi", "4c", 0.1952, 0.25, 0.0278], ["Cd", "4c", 0.4984, 0.25, 0.7624], ["S", "4c", 0.2538, 0.25, 0.6685], ["S", "4c", 0.447, 0.25, 0.3886], ["Cl", "4c", 0.0701, 0.25, 0.3923]], "relaxed_in": "r²SCAN", "starting_structure": "a measured one from the Crystallography Open Database"}, "ground_state": {"method": "r²SCAN", "program": "dft", "energy_above_hull_meV_per_atom": 0, "magnetic_order": "none"}, "notes_on_the_results": {"notes": ["The k-mesh may be coarse for the vibrations. It wasn't refined further, since a small error in their forces would change the static permittivity by under 4%.", "Of the 20.0 that the ions add to the mean permittivity, 11.4 comes from the vibration at 109 cm⁻¹ (kinetic energy 80% S). The lowest vibration that adds 0.1 or more is at 49 cm⁻¹ (49% Cd, 39% Bi and 10% Cl), and adds 1.12. The polar vibrations' mean frequency, weighted by what each adds and taken over inverse squares, is 99 cm⁻¹.", "The lowest optical vibration's kinetic energy is 79% Bi and 14% Cd, and the highest one's 92% S.", "The structure's symmetry forbids piezoelectricity."]}, "run_times": {"this_property": ["r²SCAN DFPT Γ-point phonons, permittivity and Born charges with their ground state (20 atoms, 40 k-points, further k-points of its own for the field's response): 98 s on 16 vCPUs (AMD EPYC)."]}}